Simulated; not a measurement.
{"formula": "(NH4)2NaAlF6", "space_group": "Fm-3m", "property": "effective masses", "method": {"name": "r²SCAN without spin–orbit coupling or phonons, as the bare bands' conductivity masses, averaged over each edge's carriers at 300 K", "program": "The DFT code and BoltzTraP2 26.3.1", "known_error": "We have no test on bands as narrow as its holes', whose masses depend strongly on the functional, and whose real carriers often hop as small polarons, while in our tests the electrons' masses of 12 semiconductors were 8% off HSE06's."}, "notes": ["The distance to the next band is the least at one k-point, among the states within 0.1 eV of the edge.", "The remaining notes are on the crystal's structure and ground state.", "The gap in r²SCAN is typically 20 to 30% too narrow, by our tests."], "values": {"electron_mass_mₑ": 0.54, "electron_density_of_states_mass_mₑ": 0.54, "effective_density_of_conduction_states_at_300_K_per_cm3": 9.8e+18, "conduction_bottom_at": "Γ", "distance_to_the_next_conduction_band_eV": 3.39, "hole_mass_mₑ": 8.3, "hole_density_of_states_mass_mₑ": 24, "effective_density_of_valence_states_at_300_K_per_cm3": 2.9e+21, "valence_top_at": "Γ", "distance_to_the_next_valence_band_eV": 0.0}, "structure": {"cell": {"a": 8.364}, "sites": [["Na", "4a", 0, 0, 0], ["Al", "4b", 0.5, 0.5, 0.5], ["N", "8c", 0.25, 0.25, 0.25], ["H", "32f", 0.3204, 0.3204, 0.3204], ["F", "24e", 0.2832, 0, 0]], "relaxed_in": "r²SCAN", "starting_structure": "a measured one from the Crystallography Open Database"}, "ground_state": {"method": "r²SCAN", "program": "dft", "energy_above_hull_meV_per_atom": 0, "magnetic_order": "none"}, "notes_on_the_results": {"notes": ["Three bands meet at the valence top."]}, "run_times": {"this_property": ["r²SCAN single point with band energies, 3 runs (18 atoms, 4×4×4 k-mesh): from 5 s (bands at 1 k-point) to 8 s (bands at 20 k-points) on 4 vCPUs (AMD EPYC), summing to 20 s.", "r²SCAN single point with band energies, 3 runs (18 atoms, 4×4×4 k-mesh): from 6 s (bands at 107 k-points) to 8 s (bands at 320 k-points) on 16 vCPUs (AMD EPYC), summing to 21 s.", "BoltzTraP2, band interpolation and Boltzmann transport (18 atoms, 7 bands, 149 irreducible k-points): 6 s on 4 vCPUs (Intel Xeon).", "Together these used 7.3 vCPU-minutes."]}}